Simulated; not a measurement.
{"formula": "MgCd3Te4", "space_group": "I-42m", "property": "point defect", "of": {"defect": "F on Te's site"}, "method": {"name": "r²SCAN+rVV10 supercell at one k-point, searched from several starting structures in PBEsol, corrected for its size, and set against HSE06's band edges", "program": "VASP 6.6.1, with our DFT code for the band edges and the permittivity, and pydefect 0.10.1 for the correction", "known_error": "Twenty donors' levels were 0.15 eV from measured ones on average, but the seven deeper than 0.1 eV were 0.4 off and the worst 1.4; formation energies were 0.5 eV off for Schottky and Frenkel pairs, nearly all in halides, and a like calculation of neutral oxygen vacancies was 0.8 eV off."}, "notes": ["Charges from +1 to −3 were calculated, in a supercell of 48 atoms whose images lie 12.2 Å apart. There, at one mean-value k-point, away from Γ, VASP relaxed 20 defect structures with PBEsol, and then, with r²SCAN+rVV10, the best at each charge that the defect held. A relaxation stops, often at its first step in the second functional, once it is predicted to gain under 4 meV more in the first or 8 meV in the second, and that gain is counted. One that runs out of steps may have up to 50 meV left. The size correction (after Kumagai and Oba) uses a static permittivity of 9.5.", "F₂ is taken as no richer than at 1000 K and 1 bar, and all else is at 0 K.", "Only the nearest neighbours are listed, so longer bonds may be left out.", "The remaining notes are on the crystal's structure and ground state.", "The gap in r²SCAN+rVV10 is typically 20 to 30% too narrow, by our tests.", "With spin–orbit coupling a gap in r²SCAN+rVV10 is usually too narrow, so it needn't be nearer the real one than the gap without."], "caution": "Some of these results are doubtful; see the notes after them.", "values": {"host_band_gap_eV": 2.01, "stable_charges": [1, -1], "transition_levels": [{"charges": "+1/-1", "above_valence_band_eV": 1.35, "below_conduction_band_eV": 0.66}], "formation_energy_with_fermi_level_at_valence_band_top_eV": {"+1": 1.15, "0": 2.95, "-1": 3.86, "-2": 6.47}, "formation_energy_with_fermi_level_in_mid_gap_eV": 2.16, "growth_for_these_energies": {"favours_the_defect": "most", "chemical_potentials_from_elements_at_0_K_eV": {"F": -5.3, "Te": -1.03}, "in_equilibrium_with": ["elemental Cd", "solid CdTe from the Materials Project", "solid MgF₂ from the Materials Project"]}, "capture_of_a_carrier": {"charge_before": 0, "captures": "electron", "zero_phonon_line_eV": 1.1, "relaxation_energy_eV": 0.91, "mean_phonon_energy_meV": 9, "huang_rhys_factor": 102.1, "classical_barrier_to_nonradiative_capture_eV": 0.01, "emission_peak_if_radiative_eV": null, "emission_width_at_300_K_eV": null}}, "structure": {"cell": {"a": 6.497, "c": 12.993}, "sites": [["Mg", "2a", 0, 0, 0], ["Cd", "2b", 0, 0, 0.5], ["Cd", "4d", 0, 0.5, 0.25], ["Te", "8i", 0.2472, 0.2472, 0.1237]], "relaxed_in": "r²SCAN+rVV10", "starting_structure": "a calculated one from the Alexandria database"}, "ground_state": {"method": "r²SCAN+rVV10", "program": "our DFT code", "energy_above_hull_meV_per_atom": 2, "magnetic_order": "none"}, "notes_on_the_results": {"notes": ["Aligned by the mean electrostatic potential, HSE06's valence-band top lies 0.24 eV below r²SCAN+rVV10's, and its conduction-band bottom 0.14 eV above r²SCAN+rVV10's, whose gap is 1.64 eV with the supercell's settings. These values leave out spin–orbit coupling, which narrows the ground state's gap by 0.26 eV. Unless it is said below, a deep level stays put while those edges move, so its depth changes by that edge's shift.", "The level (+1/−1) takes more than one electron at once (negative U), and there the charge 0 lies 0.44 eV higher.", "At a charge of +1, it has 1 Mg at 1.86 Å and 1 Cd at 2.30 Å, where Te had 1 Mg at 2.78 Å and 3 Cd at 2.82 Å (of which 2 Cd are now 4.13 to 4.19 Å away), and lies 1.0 Å off the site. At a charge of −1, it has 1 Mg at 1.85 Å and 1 Cd at 2.29 Å, where Te had 1 Mg at 2.78 Å and 3 Cd at 2.82 Å (of which 2 Cd are now 3.36 to 3.42 Å away), and lies 1.5 Å off the site, and 2 Cd atoms have moved 0.8 to 1.0 Å towards the defect's site.", "These energies put the crystal 2 meV per atom above its competing phases of other formulas, which is within the functional's error, so it is taken as level with them, which narrows the chemical potentials' range or fixes them.", "At a charge of 0 the defect can capture an electron from the conduction-band bottom, which frees 1.10 eV. The atoms then move, by 10.2 amu^½ Å in mass-weighted distance, and give 0.91 eV to phonons, so the emission peaks at 0.19 eV. Of that relaxation, 0.08 eV is the correction for the cell's size, mostly for the ions' polarisation beyond it. The motion and its forces are only those within the cell. By the forces that set off that motion, the phonons' mean energy is 9 meV, and so the Huang–Rhys factor is 102. That makes the band 0.21 eV wide at half its height in the cold, and 0.51 eV at 300 K. The two states' parabolas cross 0.01 eV up, which is the classical barrier to capture without light. Any error in HSE06's gap passes into these energies. This capture is at the level (0/−1), 0.91 eV above the valence-band top and 1.10 eV below the conduction-band bottom. That isn't among the levels above, since the state at a charge of 0 misses being stable by 0.44 eV where it comes nearest. In that state, with one unpaired electron and 42% of the atoms' spin on two Cd, it has 1 Mg at 1.86 Å and 1 Cd at 2.29 Å, where Te had 1 Mg at 2.78 Å and 3 Cd at 2.82 Å (of which 2 Cd are now 3.21 to 3.43 Å away), and lies 1.1 Å off the site. Stiff modes rule the phonons' mean energy, so the Huang–Rhys factor is a lower bound. By these energies so much of what the capture frees goes to phonons that it would hardly give light, so its peak and width are only for information. In our tests in GaN, this method's emission peaks were 0.15 to 0.9 eV too low.", "These further numbers aren't settled. At a charge of 0 the search for a trapped electron found one that is bound by 0.30 eV, but only 21% of it lies on its leading atom. The distortion that traps the electron costs 1.11 eV, so that its light would peak at 0.59 eV.", "With the Fermi level at the valence-band top, the formation energy is 8.90 eV at a charge of −3. By these runs that charge is never stable, and in a larger cell the defect may not keep it."]}, "run_times": {"this_property": ["Our DFT code, r²SCAN single point, 2 runs (8 atoms): 9 s (32 k-points) and 12 s (147 k-points) on 4 vCPUs (AMD EPYC).", "Our DFT code, r²SCAN single point with band energies, 3 runs (8 atoms): from 8 s (32 k-points, bands at 10 k-points) to 14 s (32 k-points, bands at 39 k-points) on 4 vCPUs (AMD EPYC), summing to 33 s.", "Our DFT code, HSE06 single point with band energies (8 atoms, 32 k-points, bands at 1 k-point): 45 s on 16 vCPUs (AMD EPYC).", "Our DFT code, r²SCAN DFPT Γ-point phonons, permittivity and Born charges with their ground state (8 atoms, 75 k-points, 7×7×7 k-mesh for the density and further k-points of its own for the field's response): 57 s on 16 vCPUs (AMD EPYC).", "pydefect, finite-size charge corrections, 26 runs: 2 to 4 s each on 4 vCPUs, summing to 67 s.", "Its runs, timed or not, include those on the perfect crystal, and any on an element, but not those behind its hull of competing phases."]}}